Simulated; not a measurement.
{"formula": "In3S4", "space_group": "Fd-3m", "property": "lattice thermal conductivity", "of": {"temperature_K": 300}, "method": {"name": "the phonons' Boltzmann equation with three-phonon, four-phonon and isotope scattering but none by electrons, and wave-like tunnelling between branches, on forces from r²SCAN", "program": "The DFT code, phono3py 4.13 and FourPhonon 1.3, with our own scripts for the force constants", "known_error": "In our test on six metals, against the lattice's part in published calculations that have the electrons' scattering, three came within 15% and three were about 2 to 4 times too high, and four carbides and nitrides that we checked for their high values were 4 to 9 times too high."}, "notes": ["The conductivity is a mean over directions, for the perfect lattice as it is at 0 K, whether or not that survives to this temperature.", "The force constants were fitted to the forces in 44 randomly displaced supercells, without the long-range forces of Born charges, which need a gap.", "In r²SCAN the crystal has no gap, or one of under 0.1 eV. Heat that electrons carry, which is most of a good metal's, is left out, and so is their scattering of phonons. In our test, InAs, InSb and black phosphorus, whose calculated gaps are under 0.1 eV, came within 13% of their measured conductivities. Cu, TiC and θ-TaN came within 15% of the lattice's part in published calculations that have that scattering, but W was 4 times as high. Al was about 2 to 3.5 times as high as published even without it. TiN, HfN, TaC and NbC, which were checked for their high values, were 4 to 9 times as high as published lattice parts.", "The strongest bonds set the cubic forces' share, which says little of a loosely held atom.", "The carriers' medians are weighted by the heat that each mode carries, and that of the free path needn't be the product of the other two. These medians follow whichever modes still carry the heat, so more scattering can raise them.", "Branches are counted from the lowest at each wavevector.", "The phonons' mesh has 729 wavevectors, and a listed mode's share of the heat is that of all its equivalent wavevectors together. The modes nearest Γ also stand for the longer waves that the mesh misses, so their shares, and those of the lowest frequencies, depend on the mesh.", "Tunnelling between branches is in the conductivity, and is left out of the shares of the heat and of the medians. Tunnelling isn't calculated again for any figure in grains, with one isotope or without four-phonon scattering.", "The grains' walls are taken to scatter every phonon.", "The heat capacity and the diffusivity too are the vibrations' alone.", "The supercells' electrons are smeared by 0.2 eV, which weakens any anomaly that comes from the Fermi surface.", "Wavevectors q are in the reciprocal axes of the conventional cell.", "The remaining notes are on the crystal's structure and ground state.", "A real form can lie above another if it is made at high pressure or temperature. DFT can also misrank two forms, as r²SCAN puts rutile above anatase, and hcp Co above bcc."], "caution": "Some of these results are doubtful; see the notes after them.", "values": {"conductivity_W_per_m_K": 1.0, "isotopically_pure_conductivity_W_per_m_K": 1.0, "conductivity_in_100_nm_grains_W_per_m_K": 0.91, "lattice_thermal_diffusivity_mm2_per_s": 0.62, "isochoric_heat_capacity_MJ_per_m3_K": 1.62, "heat_carriers": {"median_free_path_nm": 4.7, "median_speed_km_per_s": 1.5, "median_lifetime_ps": 2.9, "percent_of_heat_capacity_that_carries_half_the_heat": 2.0}, "frequency_below_which_heat_is_carried_cm-1": {"50%": 42, "90%": 166}, "percent_of_heat_by_frequency_cm-1": {"0 to 25": 33, "25 to 50": 19, "50 to 75": 11, "75 to 100": 12, "100 to 125": 6, "125 to 150": 5, "150 to 175": 4, "175 to 200": 4, "200 to 225": 3, "over 225": 2}, "percent_of_heat_by_branch": {"1": 19, "2": 17, "3": 15, "4": 0, "5": 3, "6": 4, "7 to 42": 41}, "modes_that_carry_the_most_heat": [{"branch": 3, "at": "q = (1/9, 1/9, 1/9)", "equivalent_wavevectors": 8, "frequency_cm-1": 24, "speed_km_per_s": 4.1, "lifetime_ps": 12, "percent_of_heat": 6.7}, {"branch": 2, "at": "q = (1/9, 1/9, 1/9)", "equivalent_wavevectors": 8, "frequency_cm-1": 8, "speed_km_per_s": 1.5, "lifetime_ps": 55, "percent_of_heat": 4.1}, {"branch": 1, "at": "q = (1/9, 1/9, 1/9)", "equivalent_wavevectors": 8, "frequency_cm-1": 8, "speed_km_per_s": 1.5, "lifetime_ps": 55, "percent_of_heat": 4.1}, {"branch": 3, "at": "q = (2/9, 0, 0)", "equivalent_wavevectors": 6, "frequency_cm-1": 26, "speed_km_per_s": 3.7, "lifetime_ps": 9.5, "percent_of_heat": 3.3}, {"branch": 1, "at": "q = (1/3, 1/9, 1/9)", "equivalent_wavevectors": 24, "frequency_cm-1": 17, "speed_km_per_s": 1.6, "lifetime_ps": 13, "percent_of_heat": 2.5}, {"branch": 2, "at": "q = (1/3, 1/9, 1/9)", "equivalent_wavevectors": 24, "frequency_cm-1": 19, "speed_km_per_s": 1.5, "lifetime_ps": 13, "percent_of_heat": 2.2}, {"branch": 3, "at": "q = (2/9, 2/9, 0)", "equivalent_wavevectors": 12, "frequency_cm-1": 38, "speed_km_per_s": 3.4, "lifetime_ps": 4.8, "percent_of_heat": 2.2}, {"branch": 2, "at": "q = (2/9, 0, 0)", "equivalent_wavevectors": 6, "frequency_cm-1": 12, "speed_km_per_s": 1.7, "lifetime_ps": 29, "percent_of_heat": 2.1}], "heat_capacity_weighted_anharmonic_linewidth_percent_of_frequency": 6.8, "cubic_forces_at_classical_thermal_displacements_percent_of_harmonic": 25, "four_phonon_percent_of_heat_carrying_phonons_scattering": 5, "tunnelling_percent_of_conductivity": 31}, "structure": {"origin_choice": 2, "cell": {"a": 11.052}, "sites": [["In", "8a", 0.125, 0.125, 0.125], ["In", "16d", 0.5, 0.5, 0.5], ["S", "32e", 0.2585, 0.2585, 0.2585]], "relaxed_in": "r²SCAN", "starting_structure": "a calculated one from the Materials Project"}, "ground_state": {"method": "r²SCAN", "program": "dft", "energy_above_hull_meV_per_atom": 74, "magnetic_order": "none"}, "notes_on_the_results": {"notes": ["The conductivity would be 3% higher without four-phonon scattering, and unchanged in the relaxation-time approximation.", "Our own correction for the longest sound waves, which phono3py's mesh samples poorly, gives 7% of the conductivity.", "At 300 K its phonons are strongly damped. Heat then also shifts their frequencies, which is left out, and can change the value by a third or more.", "A separate calculation of its harmonic spectrum, by frozen waves, found no imaginary mode at its own wavevectors.", "The remaining notes are on the crystal's structure and ground state.", "Another structure of this formula, one from Alexandria in space group R-3m, lies 17 meV per atom below the crystal."]}, "run_times": {"this_property": ["Drawing of randomly displaced supercells: 1 s on 4 vCPUs (AMD EPYC).", "r²SCAN single point, 48 runs: from 16 s (42 atoms, 24 k-points) to 59 s (70 atoms, 36 k-points) on 16 vCPUs (AMD EPYC), summing to 22 min.", "phono3py and FourPhonon, phonon Boltzmann transport with three-phonon scattering and randomly sampled four-phonon processes, after a fit of force constants to given forces (14 atoms, 729 three-phonon q-points): 88 s on 16 vCPUs (Intel Xeon).", "Together these used 6.3 vCPU-hours."]}}